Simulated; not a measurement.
{"formula": "SrPdCl6", "space_group": "R-3m", "property": "spin–orbit splittings at the band edges", "method": {"name": "r²SCAN with spin–orbit coupling", "program": "dft", "known_error": "In our tests on 11 semiconductors with no atom heavier than tellurium, r²SCAN's split-off energies were typically 5% under the measured ones (in Carrier and Wei, arXiv:cond-mat/0403409), while its gaps are usually too narrow, and its spin splittings have had only one test against measurement (Sakano et al., arXiv:1205.3005)."}, "notes": ["The bands, and so the gap, were made self-consistent with spin–orbit coupling, with no atom moved.", "The crystal has an inversion, which with time reversal keeps every level twofold, so no band's spins are split.", "Coordinates of k are in the reciprocal axes of the conventional cell."], "caution": "The crystal's structure or ground state is in some doubt; see the notes after the results.", "structure": {"cell": {"a": 9.48, "c": 7.606}, "sites": [["Sr", "3a", 0, 0, 0], ["Pd", "3b", 0, 0, 0.5], ["Cl", "18h", 0.1136, 0.8864, 0.6817]], "relaxed_in": "r²SCAN+rVV10", "starting_structure": "a calculated one, made by putting other elements into a structure from the Materials Project or the Crystallography Open Database and relaxing it with the learned potential PET-OMat"}, "values": {"r²SCAN_gap_without_the_coupling_eV": 0.87, "r²SCAN_gap_with_the_coupling_eV": 0.87, "valence_top_at": "Γ", "conduction_bottom_at": "zone-boundary point k = (0, 1, 0.5)", "valence_spin_splitting_meV": 0, "valence_spin_splitting_coefficient_α_eV_Å": 0, "conduction_spin_splitting_meV": 0, "conduction_spin_splitting_coefficient_α_eV_Å": 0}, "ground_state": {"method": "r²SCAN+rVV10", "program": "dft", "energy_above_hull_meV_per_atom": 64, "magnetic_order": "none"}, "notes_on_the_results": {"notes": ["Without the coupling, neither edge is a threefold level that lies clear of the other bands, so no split-off energy is given.", "The remaining notes are on the crystal's structure and ground state.", "The crystal's relaxation moved far from the starting structure.", "The crystal lies 64 meV per atom above another structure of this formula, one from Alexandria in space group C2/c.", "In our tests on compounds of Rh, Ir, Pd, Pt or Au with oxygen or a halogen, so narrow a gap in r²SCAN+rVV10 was typically 45 to 65% narrower than HSE06's, which may itself be too wide."]}, "run_times": {"this_property": ["r²SCAN single point, 2 runs (8 atoms): 5 s (54 k-points) and 10 s (6×6×6 k-mesh) on 4 vCPUs (AMD EPYC).", "r²SCAN single point with band energies, 2 runs (8 atoms, 5×5×5 k-mesh): 7 s (bands at 18 k-points) and 19 s (bands at 103 k-points) on 4 vCPUs (AMD EPYC).", "r²SCAN+SOC single point with band energies (8 atoms, 100 k-points, with a search for the band edges over many further k-points): 11 s on 16 vCPUs (AMD EPYC).", "Together these used 5.7 vCPU-minutes."]}}